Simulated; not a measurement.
{"formula": "TaNbCu2Al2", "space_group": "Amm2", "property": "orbital make-up of the electronic states", "method": {"name": "r²SCAN, with Löwdin's projections of the states", "program": "our DFT code", "known_error": "In our tests on 61 crystals, our DFT code and VASP agreed within 0.05 eV on a centre and 1 point on a share nine times in ten, but another choice of orbitals often changes a share by 10 to 60% of itself, and typically moves a centre by 0.1 eV, or by 0.3 for an early metal's d and 0.7 for a metal's p."}, "notes": ["Our DFT code projects the states on free atoms' orbitals, made orthogonal by Löwdin's method, and our own script averages over energy, so counts and shares are approximate.", "A shell's centre is the mean energy of the middle 80% of its filled states, over all its element's atoms, and its marks are the means around their 10% and 90% points. Its count includes its share of the bonds, so a formally empty shell has one too.", "Energies are from the Fermi level, and states are counted down to −12 eV, or −17 for Ta 5d, Nb 4d and Al 3p. A shell may have gaps between its marks, so its centre is a mean and needn't be a level. Weight in a distant band can pull a mark far out, and the centre too.", "Densities of states are of both spins, and are converged to about 5%, except beside narrow peaks and in dips. Those at the Fermi level are averaged over about 0.1 eV, so beside a steep edge they take in its tail.", "The rest of the states lies in shells that aren't named, such as most elements' outer s, or in no orbital, as between the atoms. Most metals' empty p shells aren't projected on, so their neighbours' counts and shares take in part of that weight.", "These states are calculated without spin–orbit coupling, which would split Ta 5d."], "values": {"filled_shells": {"Ta 5d": {"electrons_per_atom": 4.1, "centre_eV": -1.77, "lower_mark_eV": -4.9, "upper_mark_eV": -0.3}, "Nb 4d": {"electrons_per_atom": 4.4, "centre_eV": -1.59, "lower_mark_eV": -4.8, "upper_mark_eV": -0.2}, "Cu 3d": {"electrons_per_atom": 9.7, "centre_eV": -3.42, "lower_mark_eV": -4.5, "upper_mark_eV": -2.0}, "Al 3p": {"electrons_per_atom": 2.5, "centre_eV": -3.51, "lower_mark_eV": -7.3, "upper_mark_eV": -0.8}}, "states_at_the_fermi_level_per_eV_per_atom": 0.45, "mean_states_per_eV_per_atom_in_ranges_from_the_fermi_level": {"−1.5 to 0 eV": 0.85, "−0.3 to 0 eV": 0.89, "0 to 0.3 eV": 0.36, "0 to 1.5 eV": 0.33}, "shares_at_the_fermi_level_percent": {"Nb 4d": 46, "Ta 5d": 21, "Cu 3d": 11, "Al 3p": 11, "the rest": 11}, "states_at_the_fermi_level_per_eV_per_atom_of_its_element": {"Ta 5d": 0.57, "Nb 4d": 1.26, "Cu 3d": 0.15, "Al 3p": 0.15}}, "structure": {"cell": {"a": 8.035, "b": 5.048, "c": 8.544}, "sites": [["Ta", "4c", 0.3115, 0, 0], ["Nb", "4c", 0.1831, 0, 0.3268], ["Cu", "2a", 0, 0, 0.8348], ["Cu", "2b", 0.5, 0, 0.5029], ["Cu", "4d", 0, 0.2391, 0.0747], ["Al", "4c", 0.2368, 0, 0.6587], ["Al", "4e", 0.5, 0.2419, 0.2578]], "relaxed_in": "r²SCAN", "starting_structure": "a calculated one, made by putting other elements into a structure from the Materials Project or the Crystallography Open Database and relaxing it with the learned potential PET-OMat"}, "ground_state": {"method": "r²SCAN", "program": "our DFT code", "energy_above_hull_meV_per_atom": 37, "magnetic_order": "none"}, "notes_on_the_results": {"notes": ["Within 1.5 eV of the Fermi level the density of states, per eV and atom and averaged over about 0.1 eV, is highest (1.29) at −0.35 eV. It stays above half of that from −1.18 to −0.08 eV. Within 1.5 eV of the Fermi level it is lowest (0.22) at +1.10 eV."]}, "run_times": {"this_property": ["Our DFT code, r²SCAN single point with density of states (12 atoms, 320 k-points, 1,800-point k-mesh for the density of states): 52 s on 16 vCPUs (AMD EPYC)."]}}